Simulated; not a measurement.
{"material": "amorphous SiO₂/largely crystalline HfO₂ with an oxide layer of 50% Gd and 50% P", "family": "dipole layers between amorphous silica and largely crystalline hafnia", "design": {"dopant": "P", "codopant": "Gd", "share": 50}, "added_cations_1e14_per_cm2": {"Gd": 3.63, "P": 3.63}, "method": "Learned potentials made this structure. NEP89 quenched the two films, and PET-MAD relaxed them, and then, with every mass set to 25 u, melted the middle of the stack at 5000 K, held it at 3200 K for 4.5 ps, cooled it to 1400 K in 9 ps and then to 100 K, and relaxed it. r²SCAN in VASP at 420 eV (PAW, Γ point, dipole correction) then relaxed it for up to 12 steps, towards 0.12 eV/Å. Atoms tagged 0 stayed where the potentials put them, and those tagged 2 moved as one body. A threshold shift is the vacuum step of a blank, which is the same stack with a layer of HfO₂, less this stack's. The learned potential is poor for open 4f shells, so it melted Y in place of Gd, and only the DFT relaxation tells the two apart. There Gd is trivalent, with its 4f electrons held in the core, so their levels are left out of the gap. In trials with P alone, no chain of bonds joined the silica to the hafnia in 3 of 16 cells. The shift of such a cell is that of two separate faces with the oxide between them, and not of a bonded gate stack. Our DFT code has no PAW file of Eu, Gd or Yb with 4f in the core, so VASP calculated these cells. The undoped ones are our DFT code's.", "check_against_measurements": "This method missed its check: for six elements, differences between mean shifts were 0.32 V off, where 0.25 was allowed and predicting no change gives 0.44. That supports a large change's direction, and not its size. The other quantities are unchecked. Measured with Gd alone, in other stacks: about −0.35 V from a cap of unknown dose, though +0.11 V without the gate's silicon overlayer (Caraveo-Frescas et al., Applied Physics Letters, 2012). No measured shift was compared for P.", "limits": "There is no silicon channel, gate metal or fixed charge, and the layer was put at the interface by hand. The potentials have no explicit long-range electrostatics. PET-MAD's energies favour large dipoles more than r²SCAN's do, so it probably exaggerates differences between layers. The slab's free faces can set its gap. The melt's height is fixed by an assumed volume for each oxide, which the added thickness mostly repeats.", "note": "This is one small glass. Its step scatters from glass to glass by 0.6 to 1.2 V, depending on the layer, so only the mean of many is a prediction. A state's shares are of its weight inside VASP's PAW spheres, and another division would give other shares.", "zero_of_the_shifts": "The blank only adds HfO₂ to HfO₂, which should shift nothing, yet its vacuum step lies 0.26 ± 0.05 V from that of the stack with no layer, for an unknown cause. So the zero of these shifts is unsure by about that much, and those from the blank were mostly more negative than the measured ones.", "threshold_shift_of_all_cells_V": {"mean": -0.364, "standard_error": 0.089, "cells": 127, "mean_from_the_stack_with_no_layer": -0.092}, "r2SCAN": {"vacuum_step_hafnia_less_silica_eV": -1.729, "slab_gap_eV": 3.723, "highest_filled_state_shares": {"O": 0.96, "Si": 0.0, "Hf": 0.0, "P": 0.0, "Gd": 0.04}, "lowest_empty_state_shares": {"O": 0.15, "Si": 0.0, "Hf": 0.85, "P": 0.0, "Gd": 0.0}, "threshold_shift_V": 0.106, "largest_force_left_eV_per_angstrom": 0.217, "dopants": {"Gd": {"effective_coordination_number": 5.12, "oxygen_bond_angstrom": 2.277, "share_of_its_oxygens_on_Si": 0.17, "share_of_its_oxygens_on_Hf": 0.5}, "P": {"effective_coordination_number": 3.9, "oxygen_bond_angstrom": 1.538, "share_of_its_oxygens_on_Si": 0.12, "share_of_its_oxygens_on_Hf": 0.44}}, "Si_O_Si_bridges": 45, "oxygens_on_one_Si": 6, "O_O_bonds": 0}, "structure_from_the_learned_potentials": {"cell_angstrom": [10.5, 10.5, 30.0], "elements": "O Si O Si O O O Si Si Si Si O O O O O O O Si O O O O O O O O Si Si O O O Si Si Si Si O O O O O Si O Si Si O O Si O O O Si Si Si O O Si O O O O O O O O O O Si Si O O Si O O O O Hf O Hf O Hf O O O O O O O Hf O O O O Hf O Hf Hf Hf Hf Hf O O O O O O O O Hf Hf O O O O O O O O Hf Hf O O Hf O Hf O O Hf O Hf O Hf O O Hf O Hf O Hf Hf O Hf O O O O O O O P Gd O O O Gd O O O O O O P Gd Gd O P P O", "tags": "111000110111011110001100110111010010110011110001111000000001000001000001122112111111121221121221221122221211112111222112122222222112112122121122111111111111111111111111", "positions_angstrom": [[10.385, 2.346, 10.327], [7.086, 3.149, 12.919], [6.246, 2.842, 9.59], [8.991, 2.382, 6.527], [5.299, 9.043, 7.426], [9.316, 6.219, 5.441], [10.297, 4.405, 15.016], [9.304, 1.571, 11.267], [4.609, 7.704, 8.009], [1.744, 7.308, 12.592], [5.952, 4.312, 10.254], [2.502, 2.023, 10.792], [9.418, 9.768, 7.788], [7.628, 3.942, 14.295], [6.918, 5.466, 9.7], [1.13, 8.826, 12.477], [4.405, 4.856, 9.917], [3.86, 3.095, 8.314], [1.38, 1.75, 6.886], [6.755, 5.609, 5.433], [7.466, 1.051, 15.627], [4.656, 7.778, 9.64], [10.026, 8.776, 5.44], [5.055, 3.831, 6.174], [5.827, 7.192, 12.154], [8.192, 1.073, 10.25], [8.08, 2.36, 7.881], [4.551, 7.835, 11.241], [1.259, 3.12, 10.721], [0.72, 6.534, 11.621], [10.437, 7.407, 7.638], [10.116, 0.286, 11.844], [5.292, 5.45, 6.107], [2.692, 6.386, 6.458], [2.58, 0.841, 9.615], [8.342, 5.941, 9.067], [3.16, 7.294, 11.76], [9.448, 5.412, 10.166], [0.071, 2.704, 6.799], [8.96, 0.892, 5.822], [1.801, 4.244, 9.698], [8.915, 5.033, 14.481], [9.124, 5.47, 12.882], [0.546, 9.61, 11.191], [9.948, 10.167, 6.29], [8.339, 5.241, 7.626], [8.464, 3.611, 5.608], [7.285, 1.696, 9.099], [1.902, 6.68, 14.047], [1.818, 10.109, 10.308], [4.664, 4.286, 15.87], [4.161, 2.634, 6.792], [5.199, 0.071, 7.941], [8.218, 5.172, 6.007], [0.951, 0.298, 6.288], [2.693, 2.35, 6.12], [10.4, 7.28, 6.008], [2.547, 5.174, 7.551], [3.906, 0.121, 8.919], [10.212, 8.734, 10.091], [8.208, 7.57, 8.907], [5.4, 6.366, 7.474], [3.919, 6.022, 5.424], [6.625, 0.3, 8.648], [1.715, 1.569, 8.449], [5.981, 2.253, 13.652], [4.995, 1.237, 6.815], [9.597, 8.398, 8.638], [3.162, 4.442, 8.879], [3.12, 7.67, 7.352], [1.366, 6.71, 5.606], [10.179, 5.33, 11.658], [2.43, 5.254, 20.289], [1.822, 9.747, 24.572], [1.823, 6.249, 24.576], [3.405, 6.224, 16.876], [4.207, 4.501, 20.418], [1.821, 2.747, 24.573], [1.588, 2.584, 18.772], [10.377, 6.301, 20.863], [4.234, 0.964, 20.42], [4.903, 8.568, 18.741], [3.607, 10.231, 16.183], [5.074, 6.299, 20.878], [5.679, 0.921, 19.086], [4.228, 4.499, 22.563], [10.353, 8.263, 18.687], [9.477, 4.505, 22.562], [2.973, 7.998, 24.148], [5.46, 9.657, 20.94], [0.192, 9.672, 20.857], [9.481, 7.997, 22.563], [2.267, 1.975, 16.781], [2.97, 0.998, 24.145], [6.748, 1.0, 22.759], [1.561, 9.678, 19.257], [0.387, 9.747, 23.043], [5.638, 6.249, 23.047], [6.739, 9.596, 19.015], [9.225, 8.101, 20.452], [9.474, 1.004, 22.56], [1.502, 4.499, 22.758], [9.514, 9.751, 24.511], [9.512, 2.752, 24.513], [8.111, 0.948, 18.719], [9.515, 6.249, 24.518], [9.763, 5.181, 18.733], [8.213, 2.553, 20.684], [4.077, 8.07, 20.454], [9.165, 4.392, 20.472], [6.752, 4.5, 22.757], [2.308, 7.738, 19.435], [0.198, 2.922, 20.489], [2.926, 9.89, 20.707], [4.224, 0.999, 22.563], [7.074, 6.249, 24.576], [4.264, 9.75, 24.52], [1.449, 9.225, 17.187], [6.293, 2.557, 15.646], [8.219, 1.0, 24.144], [3.031, 2.633, 20.109], [4.264, 6.246, 24.516], [8.224, 7.998, 24.147], [1.507, 7.998, 22.757], [2.97, 4.497, 24.147], [7.071, 2.751, 24.574], [6.754, 7.998, 22.759], [5.634, 2.75, 23.046], [7.073, 9.748, 24.573], [9.383, 0.952, 20.29], [0.436, 0.886, 18.909], [5.635, 9.748, 23.048], [8.165, 9.797, 20.608], [7.745, 7.647, 19.245], [0.385, 2.749, 23.044], [7.153, 3.485, 17.288], [8.222, 4.5, 24.146], [1.499, 0.998, 22.756], [1.143, 6.012, 19.029], [0.387, 6.25, 23.047], [5.437, 2.787, 20.855], [6.895, 2.598, 19.106], [4.229, 8.004, 22.566], [4.261, 2.748, 24.515], [8.466, 2.439, 12.356], [7.398, 9.146, 12.994], [4.952, 9.296, 12.012], [6.681, 9.165, 17.037], [6.34, 4.091, 11.819], [4.621, 5.259, 17.03], [7.857, 5.72, 17.659], [4.604, 4.52, 18.406], [5.795, 6.265, 17.047], [1.546, 4.353, 17.878], [1.633, 5.212, 15.614], [7.37, 4.625, 19.645], [3.126, 0.601, 18.505], [8.37, 6.104, 15.545], [9.639, 8.745, 16.241], [0.655, 4.012, 11.95], [4.767, 1.791, 16.819], [0.255, 8.29, 17.113], [7.801, 9.561, 15.253], [4.685, 8.305, 16.56], [0.701, 6.82, 16.95], [6.014, 8.563, 12.972], [3.46, 1.013, 16.959], [5.561, 8.463, 14.436]]}, "structure_after_r2SCAN": {"cell_angstrom": [10.5, 10.5, 30.0], "elements": "O Si O Si O O O Si Si Si Si O O O O O O O Si O O O O O O O O Si Si O O O Si Si Si Si O O O O O Si O Si Si O O Si O O O Si Si Si O O Si O O O O O O O O O O Si Si O O Si O O O O Hf O Hf O Hf O O O O O O O Hf O O O O Hf O Hf Hf Hf Hf Hf O O O O O O O O Hf Hf O O O O O O O O Hf Hf O O Hf O Hf O O Hf O Hf O Hf O O Hf O Hf O Hf Hf O Hf O O O O O O O P Gd O O O Gd O O O O O O P Gd Gd O P P O", "tags": "111000110111011110001100110111010010110011110001111000000001000001000001122112111111121221121221221122221211112111222112122222222112112122121122111111111111111111111111", "positions_angstrom": [[10.419, 2.354, 10.269], [7.133, 3.236, 12.795], [6.252, 2.845, 9.602], [8.991, 2.382, 6.527], [5.299, 9.043, 7.426], [9.316, 6.219, 5.441], [10.329, 4.382, 14.854], [9.334, 1.6, 11.209], [4.609, 7.704, 8.009], [1.794, 7.339, 12.524], [5.942, 4.336, 10.214], [2.528, 2.027, 10.786], [9.418, 9.768, 7.788], [7.677, 4.027, 14.164], [6.914, 5.475, 9.663], [1.07, 8.808, 12.475], [4.396, 4.871, 9.904], [3.86, 3.095, 8.314], [1.38, 1.75, 6.886], [6.755, 5.609, 5.433], [7.582, 1.056, 15.411], [4.655, 7.768, 9.612], [10.026, 8.776, 5.44], [5.055, 3.831, 6.174], [5.93, 7.245, 12.022], [8.218, 1.066, 10.22], [8.08, 2.36, 7.881], [4.627, 7.917, 11.19], [1.284, 3.112, 10.701], [0.885, 6.512, 11.478], [10.437, 7.407, 7.638], [10.132, 0.33, 11.833], [5.292, 5.45, 6.107], [2.692, 6.386, 6.458], [2.585, 0.838, 9.613], [8.342, 5.941, 9.067], [3.24, 7.488, 11.785], [9.496, 5.42, 10.106], [0.071, 2.704, 6.799], [8.96, 0.892, 5.822], [1.803, 4.24, 9.683], [8.992, 5.103, 14.333], [9.212, 5.582, 12.761], [0.53, 9.624, 11.187], [9.948, 10.167, 6.29], [8.339, 5.241, 7.626], [8.464, 3.611, 5.608], [7.283, 1.695, 9.095], [1.978, 6.66, 13.945], [1.82, 10.118, 10.329], [4.509, 4.32, 15.57], [4.161, 2.634, 6.792], [5.199, 0.071, 7.941], [8.218, 5.172, 6.007], [0.951, 0.298, 6.288], [2.693, 2.35, 6.12], [10.4, 7.28, 6.008], [2.547, 5.174, 7.551], [3.906, 0.121, 8.919], [10.205, 8.747, 10.089], [8.208, 7.57, 8.907], [5.4, 6.366, 7.474], [3.919, 6.022, 5.424], [6.625, 0.3, 8.648], [1.715, 1.569, 8.449], [6.063, 2.267, 13.476], [4.995, 1.237, 6.815], [9.597, 8.398, 8.638], [3.162, 4.442, 8.879], [3.12, 7.67, 7.352], [1.366, 6.71, 5.606], [10.272, 5.366, 11.562], [2.611, 5.225, 19.922], [1.995, 9.741, 24.193], [1.996, 6.244, 24.197], [3.448, 6.276, 16.723], [4.378, 4.493, 20.068], [1.993, 2.741, 24.193], [1.741, 2.558, 18.479], [10.567, 6.299, 20.508], [4.401, 0.95, 20.051], [5.051, 8.591, 18.407], [3.727, 10.33, 15.762], [5.238, 6.295, 20.517], [5.843, 0.91, 18.727], [4.4, 4.494, 22.184], [10.516, 8.299, 18.31], [9.649, 4.499, 22.182], [3.146, 7.992, 23.769], [5.636, 9.652, 20.581], [0.376, 9.655, 20.501], [9.653, 7.991, 22.184], [2.363, 2.009, 16.431], [3.142, 0.992, 23.766], [6.92, 0.994, 22.38], [1.745, 9.657, 18.899], [0.56, 9.742, 22.664], [5.81, 6.243, 22.668], [6.913, 9.608, 18.7], [9.425, 8.095, 20.092], [9.646, 0.998, 22.181], [1.675, 4.494, 22.379], [9.686, 9.746, 24.132], [9.684, 2.746, 24.133], [8.274, 0.93, 18.395], [9.688, 6.243, 24.139], [9.91, 5.173, 18.417], [8.422, 2.529, 20.34], [4.236, 8.057, 20.101], [9.342, 4.373, 20.13], [6.924, 4.495, 22.378], [2.447, 7.722, 19.174], [0.393, 2.896, 20.172], [3.109, 9.89, 20.33], [4.396, 0.993, 22.183], [7.247, 6.243, 24.196], [4.437, 9.744, 24.141], [1.766, 9.074, 16.871], [6.424, 2.543, 15.431], [8.391, 0.994, 23.765], [3.219, 2.615, 19.767], [4.437, 6.241, 24.137], [8.396, 7.992, 23.767], [1.68, 7.993, 22.377], [3.142, 4.491, 23.767], [7.244, 2.745, 24.194], [6.927, 7.992, 22.379], [5.806, 2.744, 22.667], [7.246, 9.742, 24.194], [9.565, 0.923, 19.938], [0.61, 0.857, 18.57], [5.808, 9.742, 22.668], [8.361, 9.78, 20.252], [7.898, 7.633, 18.959], [0.557, 2.744, 22.664], [7.25, 3.501, 17.039], [8.394, 4.494, 23.767], [1.671, 0.993, 22.377], [1.307, 5.999, 18.694], [0.559, 6.244, 22.668], [5.619, 2.77, 20.494], [7.068, 2.577, 18.826], [4.402, 7.999, 22.186], [4.434, 2.743, 24.136], [8.522, 2.575, 12.217], [7.64, 9.147, 12.686], [5.161, 9.39, 11.827], [6.87, 9.108, 16.757], [6.33, 4.2, 11.778], [4.655, 5.295, 16.718], [7.914, 5.797, 17.425], [4.779, 4.563, 18.086], [5.855, 6.246, 16.581], [1.668, 4.307, 17.594], [1.806, 4.997, 15.351], [7.525, 4.603, 19.396], [3.256, 0.613, 18.131], [8.485, 6.245, 15.331], [9.968, 8.791, 15.852], [0.688, 4.016, 11.923], [4.859, 1.853, 16.533], [0.497, 8.234, 16.761], [8.041, 9.55, 14.99], [4.758, 8.347, 16.233], [0.824, 6.744, 16.647], [6.24, 8.637, 12.74], [3.561, 1.063, 16.596], [5.83, 8.596, 14.212]]}, "run_times": ["melt and quench of 2 cells with the learned potential PET-MAD, 64 runs (168 atoms): 2,026 to 5,715 s each on 4 vCPUs (AMD EPYC, Intel Xeon).", "r²SCAN relaxation in VASP, 127 runs (168 atoms): 1,042 to 12,945 s each on 16 vCPUs (AMD EPYC, Intel Xeon).", "HSE06 single point in VASP, 4 runs (168 atoms): 2,112 to 3,821 s each on 16 vCPUs (AMD EPYC)."]}